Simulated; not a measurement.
{"material": "amorphous Ge₂₅Sb₂₅Se₂₈Te₂₂", "family": "selector and phase-change alloys", "design": {"base": "Sb", "second": "Ge", "second_percent": 25, "third": "Se", "third_percent": 28, "fourth": "Te", "fourth_percent": 22}, "nominal_atomic_percent": {"Ge": 25.0, "Sb": 25.0, "Se": 28.0, "Te": 22.0}, "method": "One cell of this glass, which learned potentials quenched from the melt and DFT then relaxed. One cell's values scatter about the glass's. The melts were cooled under a load, which was chosen to bring six trial glasses near their measured densities. So fast a quench leaves more disorder than a real glass has, and the composition may really crystallise or unmix. VASP then calculated the cells in r²SCAN+rVV10 at one k-point, without spin. A cell counts as relaxed if no force is over 0.15 eV/Å. A learned potential proposes how the ions follow a strain or a field, and directions in which it slides are pinned. That can leave one cell's modulus a fifth too high. The moduli are Voigt's averages, an upper bound. Neighbours are counted within 0.4 Å of the sum of their covalent radii but not across four-membered rings, and their means are over the atoms. The mean bond length averages each kind of bond's median. The formation energy is from the elements' crystals and molecules, whose runs had their own cutoff and k-meshes, with no correction. The electrons' responses are plain r²SCAN's. The spectrum is of independent electrons on a finer mesh, with the empty bands raised by HSE06's shift. Tauc's line is fitted where α is 100,000 to 400,000 per cm. The index is at 1550 nm, from that spectrum alone. The index leaves out the defects' absorption, below the Tauc gap or under 0.25 eV in r²SCAN. A nearly gapless cell's index can be a fifth from the others'.", "check_against_measurements": {"summary": "Against measurements on chalcogenide films and glasses, this method's mean error, and its root-mean-square error in a change, were: density 3% low and 4% (32 cases, and 1 with no value); Young's modulus 14% low and 20% (32 cases); index 7% high and 11% (18 cases); dielectric constant κ 4% high and 24% (8 cases, and 2 with no value); Tauc gap 22% low and 29% (27 cases). Over amorphous materials of all sorts, they were 1% high and 2% for 50 bond lengths, and 1% high and 13% for 53 coordination numbers. Between like materials the Tauc gap did no better than predicting no change. There were too few cases to judge dielectric constant κ. No formation energy or thermal conductivity was compared.", "properties": {"density": {"bar": "met", "least_change_taken_as_resolved": "10%"}, "Young's modulus": {"bar": "missed, with an error in a change of 20%, against a bar of 13% and 44% for predicting no change", "least_change_taken_as_resolved": "22%"}, "refractive index": {"bar": "missed, with an error in a change of 11%, against a bar of 3.5% and 22% for predicting no change", "least_change_taken_as_resolved": "13%"}, "mean bond length": {"bar": "missed, with an error in a change of 2.7% among films, against a bar of 2% and 22% for predicting no change", "least_change_taken_as_resolved": "4%"}, "mean coordination number": {"bar": "missed, with an error in a change of 13% (15% among films), against a bar of 10% and 69% for predicting no change", "least_change_taken_as_resolved": "17%"}}, "failed": {"Tauc gap, between like materials": "an error in a change of 29%, against a bar of 9% and 24% for predicting no change"}}, "atoms_in_the_cell": {"Ge": 26, "Sb": 26, "Se": 29, "Te": 23}, "density_g_per_cm3": 5.324, "youngs_modulus_gpa": 21.073, "mean_coordination": 2.865, "mean_bond_length_angstrom": 2.656, "formation_energy_ev_per_atom": -0.048, "static_dielectric_constant": 25.875, "refractive_index": 4.025, "tauc_gap_ev": 0.733, "bulk_modulus_gpa": 17.541, "shear_modulus_gpa": 8.106, "electronic_dielectric_constant": 13.47, "hse06_gap_between_levels_at_gamma_ev": 0.983, "failures": [], "structure_from_the_learned_potential": {"cubic_cell_side_angstrom": 14.672, "positions_angstrom": {"Ge": [[8.537, 0.106, 4.217], [0.484, 12.389, 5.371], [5.055, 0.733, 13.932], [13.056, 3.265, 7.768], [1.934, 6.58, 0.352], [5.303, 0.235, 6.933], [2.442, 12.465, 8.363], [13.405, 0.628, 10.055], [6.334, 10.703, 11.953], [8.391, 2.736, 13.006], [12.368, 11.864, 3.388], [6.388, 3.804, 11.97], [12.793, 11.388, 10.366], [9.23, 9.063, 13.036], [14.513, 4.552, 11.053], [12.787, 7.094, 2.906], [11.306, 8.498, 9.079], [1.259, 13.84, 3.528], [9.847, 2.874, 9.585], [9.282, 12.316, 1.603], [7.677, 12.618, 9.023], [12.646, 2.032, 12.147], [0.504, 9.723, 12.486], [4.105, 9.458, 11.647], [13.967, 13.515, 7.291], [13.924, 3.958, 0.308]], "Sb": [[5.407, 6.081, 13.099], [3.541, 8.782, 3.952], [1.79, 13.91, 0.024], [12.102, 1.421, 4.21], [12.457, 5.821, 6.301], [8.95, 7.191, 8.906], [3.756, 3.735, 9.147], [3.543, 4.581, 6.381], [2.576, 6.251, 10.174], [4.072, 2.144, 3.353], [7.829, 7.963, 4.793], [5.65, 12.732, 5.359], [0.567, 4.871, 3.771], [7.731, 4.853, 2.796], [5.031, 14.141, 10.343], [5.744, 8.222, 1.156], [10.43, 4.093, 14.175], [6.127, 14.508, 3.061], [8.455, 7.227, 1.321], [7.352, 1.484, 0.473], [4.355, 8.545, 6.698], [5.243, 7.334, 10.48], [12.111, 8.119, 0.487], [11.203, 10.565, 7.336], [6.157, 9.923, 3.522], [13.105, 12.359, 0.726]], "Se": [[9.677, 3.385, 1.974], [1.556, 4.216, 1.438], [3.154, 1.412, 0.581], [2.458, 12.417, 2.014], [11.503, 7.847, 4.746], [0.447, 7.449, 3.335], [3.285, 0.366, 8.2], [12.717, 4.654, 3.029], [10.068, 14.42, 2.393], [12.079, 9.269, 11.219], [8.259, 12.855, 5.682], [4.306, 6.54, 2.844], [0.203, 2.657, 9.382], [11.676, 1.73, 14.329], [7.012, 0.42, 8.692], [2.808, 0.445, 4.826], [7.3, 12.935, 11.582], [2.577, 11.487, 6.073], [7.222, 10.161, 14.157], [6.922, 12.639, 1.349], [13.854, 11.042, 8.201], [11.568, 1.394, 8.489], [2.878, 5.238, 13.067], [8.069, 9.446, 10.828], [8.503, 6.523, 13.479], [0.242, 2.807, 12.853], [13.974, 9.88, 0.734], [14.015, 10.502, 4.451], [4.712, 2.039, 11.921]], "Te": [[5.047, 11.589, 8.811], [5.996, 6.25, 6.357], [13.41, 7.124, 8.57], [2.083, 7.005, 7.294], [14.325, 1.993, 5.836], [11.812, 13.516, 5.473], [9.395, 0.956, 11.443], [2.061, 9.917, 10.113], [2.877, 9.591, 13.945], [11.656, 4.363, 11.136], [9.492, 2.119, 5.507], [5.809, 2.536, 5.706], [8.211, 9.427, 7.2], [6.584, 4.23, 9.406], [5.799, 3.803, 0.999], [14.316, 12.426, 12.162], [10.627, 12.186, 14.044], [10.652, 12.529, 9.362], [14.047, 6.531, 13.723], [14.412, 0.674, 2.076], [9.789, 5.281, 6.992], [4.185, 13.011, 13.31], [10.185, 10.355, 3.133]]}}, "structure_relaxed_by_dft": {"cubic_cell_side_angstrom": 14.745, "positions_angstrom": {"Ge": [[8.633, 0.031, 4.206], [0.541, 12.514, 5.42], [5.071, 0.686, 14.156], [13.214, 3.333, 7.91], [1.887, 6.701, 0.328], [5.499, 0.08, 6.909], [2.504, 12.642, 8.283], [13.149, 0.473, 9.997], [6.336, 10.726, 12.048], [8.396, 2.657, 13.143], [12.5, 11.951, 3.409], [6.396, 3.704, 12.085], [12.867, 11.603, 10.415], [9.28, 9.022, 12.953], [14.658, 4.316, 10.995], [12.902, 7.214, 2.796], [11.384, 8.66, 9.128], [1.199, 13.924, 3.51], [9.849, 3.051, 9.683], [9.404, 12.37, 1.67], [7.727, 12.535, 9.191], [12.593, 1.924, 12.19], [0.504, 9.902, 12.573], [4.072, 9.402, 11.827], [14.075, 13.678, 7.324], [13.892, 4.21, 0.091]], "Sb": [[5.541, 6.004, 13.247], [3.62, 8.948, 3.818], [1.759, 14.136, 14.73], [12.21, 1.495, 4.225], [12.708, 6.001, 6.341], [9.039, 7.266, 8.951], [3.506, 3.639, 9.584], [3.523, 4.406, 6.813], [2.576, 6.221, 10.648], [3.333, 2.666, 4.394], [7.942, 7.923, 4.88], [5.925, 12.615, 5.354], [0.657, 5.02, 3.588], [7.799, 4.916, 2.757], [5.075, 14.19, 10.423], [5.756, 8.291, 1.028], [10.432, 4.04, 14.28], [6.189, 14.51, 3.127], [8.439, 7.221, 1.134], [7.386, 1.423, 0.576], [4.265, 8.29, 6.552], [5.28, 7.306, 10.66], [12.224, 8.314, 0.374], [11.206, 10.734, 7.372], [6.316, 9.891, 3.45], [13.181, 12.508, 0.718]], "Se": [[9.747, 3.402, 2.029], [1.423, 4.233, 1.211], [3.273, 1.309, 0.856], [2.066, 12.38, 1.892], [11.811, 7.981, 4.783], [0.522, 7.577, 2.971], [3.448, 0.325, 8.13], [12.849, 4.797, 3.037], [10.226, 14.482, 2.411], [12.202, 9.467, 11.263], [8.484, 12.899, 5.745], [4.158, 6.67, 2.599], [0.174, 2.288, 9.479], [11.682, 1.72, 14.429], [7.118, 0.3, 8.754], [3.049, 0.148, 4.72], [7.299, 12.996, 11.668], [2.633, 11.547, 6.063], [7.412, 10.192, 14.18], [7.055, 12.705, 1.386], [13.826, 11.213, 8.195], [11.464, 1.577, 8.409], [2.898, 5.159, 13.081], [8.138, 9.627, 10.797], [8.417, 6.504, 13.352], [0.159, 2.787, 12.926], [14.096, 10.044, 0.797], [14.148, 10.611, 4.528], [4.687, 1.992, 12.163]], "Te": [[4.983, 11.621, 9.002], [6.012, 6.14, 6.027], [13.532, 7.323, 8.666], [1.919, 6.723, 6.933], [14.431, 2.136, 5.824], [11.965, 13.652, 5.494], [9.48, 1.011, 11.462], [2.076, 9.935, 10.277], [2.785, 9.644, 14.114], [11.811, 4.33, 11.221], [9.464, 2.159, 5.411], [5.941, 2.351, 5.528], [8.236, 9.438, 7.241], [6.348, 4.11, 9.495], [5.762, 3.681, 1.218], [14.371, 12.717, 12.21], [10.681, 12.173, 14.153], [10.691, 12.72, 9.409], [14.149, 6.797, 13.574], [14.512, 0.812, 2.157], [10.057, 5.37, 7.114], [4.176, 13.067, 13.445], [10.314, 10.435, 3.224]]}}, "run_times": ["melt and quench on a learned NEP in LAMMPS, and an anneal on PET-MAD-S 1.6, 6 runs (96 to 104 atoms): 905 to 1,396 s each on 4 vCPUs (AMD EPYC).", "r²SCAN+rVV10 relaxation in VASP, 6 runs (96 to 104 atoms): 670 to 2,242 s each on 16 vCPUs (AMD EPYC).", "r²SCAN response to a field in VASP, with no result: 6,214 s on 16 vCPUs (AMD EPYC).", "r²SCAN+rVV10 elastic constants in VASP, 6 runs (96 to 104 atoms): 800 to 2,424 s each on 16 vCPUs (AMD EPYC).", "HSE06 levels in VASP, 4 runs (96 to 104 atoms): 202 to 351 s each on 16 vCPUs (AMD EPYC).", "r²SCAN optical spectrum in VASP, 4 runs (96 to 104 atoms): 440 to 820 s each on 16 vCPUs (AMD EPYC, Intel Xeon).", "r²SCAN response to a field in VASP, 3 runs (96 to 104 atoms): 3,232 to 4,228 s each on 16 vCPUs (AMD EPYC, Intel Xeon).", "r²SCAN+rVV10 force constants in VASP, 3 runs (96 to 104 atoms): 713 to 943 s each on 16 vCPUs (AMD EPYC, Intel Xeon)."]}